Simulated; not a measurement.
{"formula": "BaPd6Ga12", "space_group": "R-3m", "property": "Bader charges", "method": {"name": "r²SCAN, with Bader's analysis of the density", "program": "our DFT code", "known_error": "In our tests on over 100 crystals, our DFT code's and VASP's mean charges of an element differed by 0.01 e in the median, and by about 0.3 e at most, in perchlorates, where our DFT code's match a calculation with all the electrons."}, "notes": ["Sites are numbered by element in the order of the structure's list, and are given only where an element's atoms differ by 0.05 e or more.", "A Bader charge is not an oxidation state: in a salt it's usually smaller, and in an alloy it also counts how the atoms share the space.", "Our own script averages the atoms' charges, and gives any maximum of the density on a bond between two like atoms of a non-metal or metalloid to those atoms.", "Electrons between the atoms, as in an electride, count as an atom's unless the density has a maximum there."], "structure": {"cell": {"a": 11.31, "c": 9.015}, "sites": [["Ba", "3a", 0, 0, 0], ["Pd", "18h", 0.1422, 0.8578, 0.5716], ["Ga", "18g", 0.3885, 0, 0.5], ["Ga", "18h", 0.0858, 0.9142, 0.3203]], "relaxed_in": "r²SCAN", "starting_structure": "a calculated one from the Alexandria database"}, "values": {"mean_charges_e": {"Ba": 1.26, "Pd": -0.75, "Ga": 0.27}, "charges_of_unlike_sites_e": {"Ga1": 0.31, "Ga2": 0.23}, "mean_basin_volumes_Å3": {"Ba": 26.2, "Pd": 19.3, "Ga": 15.9}}, "ground_state": {"method": "r²SCAN", "program": "our DFT code", "energy_above_hull_meV_per_atom": 42, "magnetic_order": "none"}, "run_times": {"this_property": ["Our DFT code, r²SCAN single point with Bader charges (19 atoms, 7×7×7 k-mesh): 44 s on 16 vCPUs (Intel Xeon)."]}}